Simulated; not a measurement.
{"material": "amorphous Zn₄₁In₃₈Sn₂₁ oxide", "family": "amorphous oxide semiconductors", "design": {"base": "Zn", "second": "Sn", "second_percent": 21, "third": "In", "third_percent": 38, "fourth": null, "fourth_percent": 0}, "nominal_atomic_percent": {"In": 15.83, "O": 58.33, "Sn": 8.75, "Zn": 17.08}, "method": "One cell of this glass, which learned potentials quenched from the melt and DFT then relaxed. One cell's values scatter about the glass's. Springs kept the hot anions from pairing. So fast a quench leaves more disorder than a real glass has, and the composition may really crystallise or unmix. VASP then calculated the cells in r²SCAN+rVV10 at one k-point, without spin. A cell counts as relaxed if no force is over 0.15 eV/Å. A learned potential proposes how the ions follow a strain or a field, and directions in which it slides are pinned. That can leave one cell's modulus a fifth too high. The moduli are Voigt's averages, an upper bound. Neighbours are counted within 1.32 times the cation's usual distance to its three nearest anions, and their means are over the cations. The mean bond length averages each kind of bond's median. The formation energy is from the elements' crystals and molecules, whose runs had their own cutoff and k-meshes, with no correction. The electrons' responses are plain r²SCAN's. ε∞ is from our DFT code, by perturbation theory on a 3×3×3 mesh, with the cells as VASP had relaxed them. The ions' part of κ is VASP's, with Born charges from a finite field at one k-point. The spectrum is VASP's, of independent electrons on a 3×3×3 mesh, with the empty bands raised by HSE06's shift. Tauc's line is fitted where α is 30,000 to 200,000 per cm, and no gap is given where it ends well below the cells' lowest transitions. The index is at 633 nm, from our DFT code's ε∞, with that spectrum's dispersion.", "check_against_measurements": {"summary": "Against measurements on dense films and bulk glasses of oxides and oxynitrides, this method's mean error, and its root-mean-square error in a change, were: density 1% low and 5% (45 cases); Young's modulus 18% low and 21% (29 cases); index 1% high and 3% (34 cases); dielectric constant κ 3% low and 37% (76 cases); Tauc gap 13% low and 23% (31 cases, and 1 with no value). Over amorphous materials of all sorts, they were 1% high and 2% for 50 bond lengths, and 1% high and 13% for 53 coordination numbers. No formation energy or thermal conductivity was compared. Those cases had ε∞ from VASP's finite field at one k-point, so the index and κ with our DFT code's ε∞ haven't been compared with measurements.", "properties": {"density": {"bar": "met", "least_change_taken_as_resolved": "12%"}, "Young's modulus": {"bar": "missed, with an error in a change of 21% (23% among films), against a bar of 11% and 64% for predicting no change", "least_change_taken_as_resolved": "26%"}, "refractive index": {"bar": "missed, with an error in a change of 4.1% among films, against a bar of 3.5% and 19% for predicting no change", "least_change_taken_as_resolved": "7%"}, "dielectric constant κ": {"bar": "missed, with an error in a change of 37% (45% among films), against a bar of 15% and 90% for predicting no change", "least_change_taken_as_resolved": "57%"}, "mean bond length": {"bar": "missed, with an error in a change of 2.7% among films, against a bar of 2% and 22% for predicting no change", "least_change_taken_as_resolved": "4%"}, "mean coordination number": {"bar": "missed, with an error in a change of 13% (15% among films), against a bar of 10% and 69% for predicting no change", "least_change_taken_as_resolved": "17%"}}}, "atoms_in_the_cell": {"In": 16, "O": 59, "Sn": 9, "Zn": 17}, "density_g_per_cm3": 6.539, "youngs_modulus_gpa": 115.16, "mean_coordination": 5.19, "mean_bond_length_angstrom": 2.08, "formation_energy_ev_per_atom": -1.736, "static_dielectric_constant": 15.422, "refractive_index": 2.16, "bulk_modulus_gpa": 115.615, "shear_modulus_gpa": 43.164, "electronic_dielectric_constant": 4.397, "hse06_gap_between_levels_at_gamma_ev": 2.291, "failures": [], "structure_from_the_learned_potential": {"cubic_cell_side_angstrom": 10.822, "positions_angstrom": {"In": [[8.995, 6.719, 4.599], [9.458, 1.037, 9.734], [7.049, 0.071, 7.242], [8.907, 4.136, 7.045], [1.776, 1.422, 9.423], [0.254, 4.252, 9.586], [6.134, 7.749, 2.463], [2.572, 8.775, 1.589], [2.614, 4.567, 7.025], [4.746, 10.761, 4.243], [9.544, 9.55, 1.602], [3.876, 1.002, 1.172], [0.593, 4.129, 4.417], [4.148, 10.231, 9.291], [10.724, 8.075, 9.94], [3.662, 3.4, 4.02]], "O": [[0.184, 2.186, 10.569], [5.628, 0.896, 2.369], [5.307, 10.167, 6.235], [3.421, 10.319, 2.611], [8.412, 9.218, 6.294], [6.073, 4.033, 9.867], [0.735, 8.736, 5.815], [2.175, 3.084, 5.5], [7.564, 0.917, 5.247], [9.849, 7.474, 1.005], [9.277, 8.494, 3.623], [5.1, 2.124, 4.717], [6.31, 9.253, 3.852], [3.309, 2.707, 10.579], [2.32, 4.845, 3.101], [10.789, 2.414, 3.125], [10.233, 6.063, 9.425], [3.555, 1.201, 8.18], [8.559, 0.239, 2.768], [4.816, 3.888, 2.064], [1.53, 5.802, 5.53], [10.07, 5.413, 3.363], [6.639, 7.174, 6.347], [10.292, 8.392, 7.969], [5.032, 6.817, 8.566], [4.101, 7.335, 2.583], [9.007, 0.456, 7.859], [10.13, 0.11, 4.966], [1.79, 7.781, 10.752], [6.924, 4.435, 6.56], [9.176, 3.375, 8.897], [7.766, 7.018, 9.218], [1.054, 0.298, 7.659], [7.135, 9.185, 0.899], [6.394, 1.904, 7.93], [0.894, 4.61, 0.837], [4.433, 8.453, 10.634], [7.206, 6.177, 3.603], [6.626, 6.559, 0.771], [2.01, 6.217, 8.209], [5.325, 0.852, 10.381], [10.021, 9.992, 10.477], [1.477, 7.481, 3.048], [2.595, 10.712, 10.67], [3.337, 8.802, 7.983], [0.712, 10.018, 2.359], [2.664, 2.26, 2.417], [4.471, 3.863, 7.655], [3.687, 8.0, 5.444], [4.286, 5.219, 5.008], [9.926, 3.145, 5.592], [2.661, 0.212, 5.04], [9.51, 6.127, 6.487], [8.846, 4.388, 0.835], [7.86, 3.186, 3.516], [8.068, 1.616, 0.269], [6.127, 9.379, 8.577], [1.478, 3.274, 8.273], [3.623, 5.515, 0.019]], "Sn": [[4.874, 2.48, 9.153], [2.991, 6.595, 4.141], [2.816, 4.073, 1.217], [5.093, 8.262, 6.927], [8.086, 9.945, 4.422], [10.32, 10.113, 6.852], [9.17, 1.817, 4.228], [6.391, 8.071, 10.157], [3.237, 7.059, 9.552]], "Zn": [[0.603, 6.998, 6.941], [2.511, 9.443, 6.215], [5.846, 2.798, 6.314], [5.451, 5.072, 0.633], [6.137, 5.68, 5.2], [0.331, 6.291, 1.902], [7.802, 3.348, 10.335], [10.356, 3.097, 1.382], [5.95, 5.176, 8.152], [1.655, 0.684, 3.266], [8.249, 4.807, 2.591], [8.734, 6.143, 10.737], [8.399, 7.55, 7.482], [6.904, 0.321, 1.027], [0.467, 8.982, 3.955], [6.194, 2.572, 2.98], [2.256, 1.42, 6.53]]}}, "structure_relaxed_by_dft": {"cubic_cell_side_angstrom": 10.8, "positions_angstrom": {"In": [[8.989, 6.718, 4.581], [9.458, 1.041, 9.696], [7.036, 0.072, 7.234], [8.903, 4.132, 7.051], [1.792, 1.4, 9.4], [0.27, 4.227, 9.564], [6.11, 7.72, 2.468], [2.538, 8.785, 1.578], [2.632, 4.572, 6.999], [4.703, 10.741, 4.248], [9.494, 9.52, 1.58], [3.875, 1.005, 1.189], [0.589, 4.127, 4.409], [4.172, 10.205, 9.289], [10.691, 8.031, 9.909], [3.658, 3.407, 4.013]], "O": [[0.216, 2.157, 10.552], [5.621, 0.886, 2.383], [5.296, 10.15, 6.229], [3.407, 10.299, 2.612], [8.397, 9.194, 6.26], [6.07, 4.026, 9.855], [0.718, 8.707, 5.792], [2.169, 3.088, 5.48], [7.545, 0.919, 5.243], [9.814, 7.443, 0.988], [9.243, 8.488, 3.594], [5.086, 2.121, 4.715], [6.261, 9.228, 3.848], [3.306, 2.701, 10.55], [2.307, 4.853, 3.09], [10.787, 2.383, 3.122], [10.206, 6.027, 9.364], [3.569, 1.181, 8.167], [8.531, 0.247, 2.763], [4.817, 3.885, 2.072], [1.515, 5.799, 5.518], [10.052, 5.406, 3.354], [6.625, 7.176, 6.317], [10.253, 8.376, 7.951], [5.007, 6.794, 8.527], [4.08, 7.323, 2.577], [8.995, 0.457, 7.827], [10.14, 0.119, 4.947], [1.78, 7.765, 10.724], [6.926, 4.434, 6.551], [9.173, 3.332, 8.891], [7.722, 6.959, 9.179], [1.062, 0.28, 7.644], [7.152, 9.169, 0.912], [6.406, 1.908, 7.93], [0.885, 4.593, 0.826], [4.447, 8.425, 10.624], [7.195, 6.163, 3.6], [6.635, 6.545, 0.781], [2.007, 6.198, 8.195], [5.342, 0.86, 10.38], [9.951, 9.947, 10.422], [1.456, 7.489, 3.033], [2.608, 10.672, 10.662], [3.322, 8.785, 7.989], [0.684, 10.022, 2.315], [2.657, 2.272, 2.408], [4.475, 3.851, 7.641], [3.66, 8.0, 5.437], [4.259, 5.221, 5.025], [9.896, 3.148, 5.575], [2.632, 0.221, 5.028], [9.49, 6.113, 6.466], [8.837, 4.371, 0.831], [7.861, 3.173, 3.498], [8.124, 1.622, 0.316], [6.139, 9.359, 8.568], [1.49, 3.255, 8.236], [3.624, 5.507, 0.022]], "Sn": [[4.873, 2.478, 9.138], [2.964, 6.601, 4.132], [2.805, 4.068, 1.211], [5.07, 8.242, 6.911], [8.034, 9.921, 4.401], [10.299, 10.085, 6.825], [9.154, 1.801, 4.222], [6.405, 8.059, 10.151], [3.234, 7.045, 9.533]], "Zn": [[0.589, 6.976, 6.929], [2.479, 9.445, 6.232], [5.835, 2.798, 6.31], [5.454, 5.066, 0.641], [6.121, 5.661, 5.194], [0.335, 6.273, 1.881], [7.783, 3.329, 10.328], [10.313, 3.054, 1.371], [5.971, 5.175, 8.149], [1.58, 0.73, 3.259], [8.239, 4.802, 2.584], [8.71, 6.105, 10.703], [8.375, 7.53, 7.461], [6.914, 0.342, 1.047], [0.455, 9.008, 3.937], [6.188, 2.57, 2.979], [2.245, 1.437, 6.516]]}}, "run_times": ["r²SCAN response to a field in our DFT code, 4 runs (101 to 103 atoms): 29 to 45 s each on one H100."]}